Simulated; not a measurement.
{"formula": "GaNbO4", "space_group": "C2/m", "property": "orbital make-up of the electronic states", "method": {"name": "r²SCAN, with Löwdin's projections of the states", "program": "our DFT code", "known_error": "In our tests on 61 crystals, our DFT code and VASP agreed within 0.05 eV on a centre and 1 point on a share nine times in ten, but another choice of orbitals often changes a share by 10 to 60% of itself, and typically moves a centre by 0.1 eV, or by 0.3 for an early metal's d and 0.7 for a metal's p."}, "notes": ["Our DFT code projects the states on free atoms' orbitals, made orthogonal by Löwdin's method, and our own script averages over energy, so counts and shares are approximate.", "A shell's centre is the mean energy of the middle 80% of its filled states, over all its element's atoms, and its marks are the means around their 10% and 90% points. Its count includes its share of the bonds, so a formally empty shell has one too.", "What a shell has below the lowest energy that is counted, as in the 2s bands of N, O and F, is left out, so its count can be short.", "Energies are from the valence-band top, and states are counted down to −12 eV, or −17 for Ga 4s. A shell may have gaps between its marks, so its centre is a mean and needn't be a level. Weight in a distant band can pull a mark far out, and the centre too.", "The shares of the highest filled and the lowest empty state are means over any states that are degenerate with them. Those within 0.3 eV can differ, since a flatter band nearby can outweigh that state.", "The rest of the states lies in shells that aren't named, such as most elements' outer s, or in no orbital, as between the atoms. Most metals' empty p shells aren't projected on, so their neighbours' counts and shares take in part of that weight.", "The remaining notes are on the crystal's structure and ground state.", "In a wide-gap oxide of Ti, V, Nb, Ta, Mo or W, the gap in r²SCAN is typically 0 to 15% below the measured edge of absorption, by our tests."], "values": {"filled_shells": {"Ga 4s": {"electrons_per_atom": 0.5, "centre_eV": -5.51, "lower_mark_eV": -6.4, "upper_mark_eV": -2.8}, "Ga 4p": {"electrons_per_atom": 0.7, "centre_eV": -3.5, "lower_mark_eV": -5.0, "upper_mark_eV": -1.5}, "Nb 4d": {"electrons_per_atom": 2.5, "centre_eV": -3.32, "lower_mark_eV": -5.1, "upper_mark_eV": -1.5}, "O 2p": {"electrons_per_atom": 4.9, "centre_eV": -2.12, "lower_mark_eV": -4.8, "upper_mark_eV": -0.4}}, "shares_within_0.3_eV_of_the_valence_band_top_percent": {"O 2p": 97, "Nb 4d": 1, "the rest": 2}, "shares_within_0.3_eV_of_the_conduction_band_bottom_percent": {"Nb 4d": 77, "O 2p": 16, "Ga 4s": 2, "Ga 4p": 1, "the rest": 4}, "shares_of_the_highest_filled_state_percent": {"O 2p": 97, "the rest": 3}, "shares_of_the_lowest_empty_state_percent": {"Nb 4d": 81, "O 2p": 16, "Ga 4p": 1, "the rest": 1}}, "structure": {"cell": {"a": 12.491, "b": 3.795, "c": 6.622, "beta": 107.9}, "sites": [["Ga", "4i", 0.1976, 0, 0.316], ["Nb", "4i", 0.1035, 0, 0.7323], ["O", "4i", 0.0543, 0, 0.3649], ["O", "4i", 0.1379, 0, 0.0162], ["O", "4i", 0.259, 0, 0.6454], ["O", "4i", 0.3621, 0, 0.2979]], "relaxed_in": "r²SCAN", "starting_structure": "a measured one from the Crystallography Open Database"}, "ground_state": {"method": "r²SCAN", "program": "our DFT code", "energy_above_hull_meV_per_atom": 0, "magnetic_order": "none"}, "notes_on_the_results": {"notes": ["The remaining notes are on the crystal's structure and ground state.", "The crystal's relaxation began in space group C2 with 12 atoms in the primitive cell, and ended within 0.03 Å of the higher symmetry of space group C2/m."]}, "run_times": {"this_property": ["Our DFT code, r²SCAN single point with density of states (12 atoms, 196 k-points, 2,025-point k-mesh for the density of states): 40 s on 16 vCPUs (AMD EPYC)."]}}